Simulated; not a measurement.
{"formula": "Mg5Ni3O8", "space_group": "R-3m", "property": "lattice thermal conductivity", "of": {"temperature_K": 600}, "method": {"name": "the phonons' Boltzmann equation with three-phonon, four-phonon and isotope scattering but none by spins, and wave-like tunnelling between branches, on forces from r²SCAN+U", "program": "The DFT code, phono3py 4.13 and FourPhonon 1.3, with our own scripts for the force constants", "known_error": "In our test of r²SCAN near 300 K on 44 crystals that are bonded in three dimensions, it lay typically 13% above single crystals' measured values and 50% above polycrystals', and one in ten was off by a factor of 2. None of those was a metal or a magnet, or held hydrogen."}, "notes": ["The crystal is taken as perfectly ordered, and any mixing of its elements on one kind of site, as in a solid solution, would usually lower the conductivity, and greatly if their masses differ widely.", "The conductivity is a mean over directions, for the perfect lattice as it is at 0 K, whether or not that survives to this temperature.", "The force constants were fitted to the forces in 44 randomly displaced supercells, with Born charges found by perturbation theory with PBEsol+U, on the crystal as relaxed in that, with a U of 6.2 eV on Ni.", "The forces are those of the antiferromagnetic state that was calculated, at 0 K. Heat that the spins carry is left out, and so is their scattering of phonons. That scattering would lower the lattice's part, above all where the spins are disordered. In our test at 300 K, MnF₂, MnO and MnTe, and NiO and Fe₂O₃ with a U, came out at 0.7 to 1.4 times their measured conductivities, but Cr₂O₃ at 3.4 times.", "The strongest bonds set the cubic forces' share, which says little of a loosely held atom.", "The carriers' medians are weighted by the heat that each mode carries, and that of the free path needn't be the product of the other two. These medians follow whichever modes still carry the heat, so more scattering can raise them.", "Branches are counted from the lowest at each wavevector.", "The phonons' mesh has 441 wavevectors, and a listed mode's share of the heat is that of all its equivalent wavevectors together. The modes nearest Γ also stand for the longer waves that the mesh misses, so their shares, and those of the lowest frequencies, depend on the mesh.", "Tunnelling between branches is in the conductivity, and is left out of the shares of the heat and of the medians.", "The grains' walls are taken to scatter every phonon. The values by axis within one grain have the bulk crystal's tunnelling.", "This cell is nearly made up of copies of a smaller one, whose branches it folds together, so tunnelling's share isn't settled. In our test, on structures that a learned potential relaxed and with its forces, practically pure MgO, Si and AlN in cells of 16 to 64 atoms got 11 to 25% less conductivity than in their own cells, and up to 22% of it counted as tunnelling, against under 1%.", "The heat capacity and the diffusivity too are the vibrations' alone.", "Wavevectors q are in the reciprocal axes of the conventional cell.", "The remaining notes are on the crystal's structure and ground state.", "In our tests on oxides of divalent Mn or Ni, the gap in r²SCAN with a U was mostly too narrow, by up to 1.8 eV.", "r²SCAN+U can choose the wrong magnetic order, or give one to a crystal that really has none."], "values": {"conductivity_W_per_m_K": 11, "conductivity_by_axis_W_per_m_K": {"a": 11, "b": 11, "c": 10}, "isotopically_pure_conductivity_W_per_m_K": 11, "conductivity_in_100_nm_grains_W_per_m_K": 7.7, "conductivity_by_axis_within_one_100_nm_grain_W_per_m_K": {"a": 8.2, "b": 8.2, "c": 6.8}, "frequency_below_which_heat_is_carried_in_100_nm_grains_cm-1": {"50%": 145, "90%": 393}, "percent_of_heat_by_the_lowest_three_branches_in_100_nm_grains": 61, "lattice_thermal_diffusivity_mm2_per_s": 2.6, "isochoric_heat_capacity_MJ_per_m3_K": 4.18, "heat_carriers": {"median_free_path_nm": 26, "median_speed_km_per_s": 4.8, "median_lifetime_ps": 5.8, "percent_of_heat_capacity_that_carries_half_the_heat": 0.71}, "frequency_below_which_heat_is_carried_cm-1": {"50%": 110, "90%": 347}, "percent_of_heat_by_frequency_cm-1": {"0 to 50": 5, "50 to 100": 41, "100 to 150": 20, "150 to 200": 8, "200 to 250": 3, "250 to 300": 7, "300 to 350": 6, "350 to 400": 4, "400 to 450": 3, "over 450": 3}, "percent_of_heat_by_branch": {"1": 18, "2": 34, "3": 20, "4": 1, "5": 1, "6": 0, "7 to 48": 25}, "modes_that_carry_the_most_heat": [{"branch": 2, "at": "q = (0, 1/7, 1/3)", "equivalent_wavevectors": 6, "frequency_cm-1": 62, "speed_km_per_s": 5.0, "lifetime_ps": 50, "percent_of_heat": 7.7}, {"branch": 1, "at": "q = (0, 1/7, 1/3)", "equivalent_wavevectors": 6, "frequency_cm-1": 62, "speed_km_per_s": 4.9, "lifetime_ps": 46, "percent_of_heat": 6.9}, {"branch": 3, "at": "q = (1/7, 0, 0)", "equivalent_wavevectors": 6, "frequency_cm-1": 78, "speed_km_per_s": 8.2, "lifetime_ps": 10, "percent_of_heat": 5.2}, {"branch": 3, "at": "q = (0, 0, 1/3)", "equivalent_wavevectors": 2, "frequency_cm-1": 65, "speed_km_per_s": 8.4, "lifetime_ps": 28, "percent_of_heat": 4.3}, {"branch": 2, "at": "q = (1/7, 1/7, 0)", "equivalent_wavevectors": 6, "frequency_cm-1": 83, "speed_km_per_s": 5.0, "lifetime_ps": 29, "percent_of_heat": 4.0}, {"branch": 2, "at": "q = (1/7, 0, 0)", "equivalent_wavevectors": 6, "frequency_cm-1": 47, "speed_km_per_s": 5.0, "lifetime_ps": 15, "percent_of_heat": 2.8}, {"branch": 3, "at": "q = (1/7, 0, 1/3)", "equivalent_wavevectors": 6, "frequency_cm-1": 101, "speed_km_per_s": 8.0, "lifetime_ps": 7.3, "percent_of_heat": 2.8}, {"branch": 2, "at": "q = (1/7, 0, 1/3)", "equivalent_wavevectors": 6, "frequency_cm-1": 61, "speed_km_per_s": 5.0, "lifetime_ps": 14, "percent_of_heat": 2.2}], "heat_capacity_weighted_anharmonic_linewidth_percent_of_frequency": 2.5, "cubic_forces_at_classical_thermal_displacements_percent_of_harmonic": 20, "four_phonon_percent_of_heat_carrying_phonons_scattering": 11, "tunnelling_percent_of_conductivity": null}, "structure": {"cell": {"a": 5.943, "c": 14.478}, "sites": [["Mg", "3a", 0, 0, 0], ["Mg", "3b", 0, 0, 0.5], ["Mg", "9d", 0.5, 0, 0.5], ["Ni", "9e", 0.5, 0, 0], ["O", "6c", 0, 0, 0.2492], ["O", "18h", 0.1658, 0.8342, 0.0842]], "relaxed_in": "r²SCAN+U (U = 2.4 eV on Ni)", "starting_structure": "a calculated one from the Alexandria database"}, "ground_state": {"method": "r²SCAN+U", "program": "dft", "energy_above_hull_meV_per_atom": 8, "magnetic_order": "antiferromagnetic"}, "notes_on_the_results": {"notes": ["The conductivity would be 13% higher without four-phonon scattering, and unchanged in the relaxation-time approximation.", "Our own correction for the longest sound waves, which phono3py's mesh samples poorly, gives 13% of the conductivity.", "Tunnelling isn't calculated again for the mean values without four-phonon scattering, with one isotope of each element and in grains, but is held at 1.2 W/(m K).", "By the fitted force constants, the lowest optical mode at Γ is 196 cm⁻¹, moving the atoms mostly perpendicular to c, with 96% of its kinetic energy on Ni; and the lowest mode of the waves that double the cell, at q = (0, 0, 3/2), is 144 cm⁻¹, moving the atoms mostly perpendicular to c, with 80% of its kinetic energy on Ni and 14% on O.", "A separate calculation of its harmonic spectrum, by frozen waves, found no imaginary mode at its own wavevectors."]}, "run_times": {"this_property": ["Drawing of randomly displaced supercells: 4 s on 4 vCPUs (AMD EPYC).", "r²SCAN+U single point, 48 runs (spin-polarised): from 13 s (96 atoms, 2 k-points) to 1.9 min (160 atoms, 6 k-points) on 16 vCPUs (AMD EPYC), summing to 42 min.", "PBEsol+U single point (32 atoms, 32 k-points, spin-polarised): 13 s on 4 vCPUs (AMD EPYC).", "PBEsol+U single point (32 atoms, 196 k-points, spin-polarised): 12 s on 16 vCPUs (AMD EPYC).", "PBEsol+U relaxation (32 atoms, 32 k-points, spin-polarised, 5 steps): 11 s on 16 vCPUs (AMD EPYC).", "PBEsol+U single point with band energies, 3 runs (32 atoms, 196 k-points, spin-polarised): from 17 s (bands at 28 k-points) to 19 s (bands at 11 k-points) on 16 vCPUs (AMD EPYC), summing to 54 s.", "PBEsol+U DFPT permittivity and Born charges with their ground state (32 atoms, 32 k-points, 144-point k-mesh for the field's response in a reduced basis, spin-polarised): 8.3 min on 16 vCPUs (AMD EPYC).", "phono3py and FourPhonon, phonon Boltzmann transport with three-phonon scattering and randomly sampled four-phonon processes, after a fit of force constants to given forces (16 atoms, 441 three-phonon q-points): 2.9 min on 16 vCPUs (AMD EPYC).", "Together these used 15 vCPU-hours."]}}